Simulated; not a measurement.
{"property": "how strain changes a hop's barrier", "host": "rhombohedral LaAlO3", "formula": "LaAlO3", "defect": "an interstitial As", "symbol": "As_i", "method": "Plane-wave PAW DFT, in a supercell of 160 sites with one k-point away from Γ, Gaussian smearing of 0.01 eV and no symmetry, at 0 K and without vibrations, dispersion or spin–orbit coupling. The starts are the lowest form and the highest saddle of the lowest path for long-range travel that a search with elastic bands had found in r²SCAN, without strain and with an older build. r²SCAN relaxed the atoms to 0.005 eV/Å without strain, and to 0.01 at each strain of the series. The saddle, to twice those forces, came from a minimum-mode search that tested its curvature and order once but not its ends, and was mostly followed by relaxations across that mode and our own Newton steps along it. HSE06 and PBEsol each moved the atoms again, without strain. Each method has its own lattice and elastic constants, and its cutoff's middle is 570 eV in r²SCAN, 510 eV in HSE06 and 510 eV in PBEsol. Each relaxed cell was searched for lower electronic states. A strained one starts from the unstrained structure and magnetic order, so another form may come lower under strain. Dipoles come from the stress less the perfect supercell's, averaged over the defect's own symmetry. Charged formation energies have Kumagai and Oba's correction, with r²SCAN's static permittivity and its slope in the strain. Their dipoles take the band edge's own slope, in place of the program's estimated offset. A barrier is a plain difference of energies.", "known_error": "This kind missed its check against measurements. The main methods missed five measured migration volumes, all small, by 93% of their mean size on average. Only one was in a host with a gap, germanium, where r²SCAN has the right sign but over twice the size. No saddle's anisotropy was checked. A migration volume can depend on the supercell's size, mostly in oxides and Ge. In r²SCAN a larger supercell changed 13 of 77 migration volumes by over 10% and 0.5 Å³, with a median of 19% among those. Ten of them were among the 32 in oxides, and two among the five in Ge.", "definitions": "Strain and stress are positive in tension. The conventional cell's a lies along x and its b in the plane of x and y, and tensors are listed as xx, yy, zz, yz, xz and xy. The elastic dipole is minus the formation energy's slope in the strain, with the atoms' chemical potentials fixed. The relaxation volume is that energy's slope in the pressure, where 1 Å³ is 6.24 meV/GPa. It's the crystal's change of volume at a fixed number of sites. An atom's listed neighbours are only its nearest, and may leave out bonds that are over about a tenth longer. A charged defect's values depend on where its electrons go, and have the Fermi level tied to the valence band's top unless they name the conduction band. Where a strain splits either edge, dipoles and slopes take its mean. The barrier is the saddle's energy over the lowest form's, which needn't lie beside it, and leaves out the defect's formation. The migration dipole is the saddle's less the mean over the lowest form's orientations, and a positive migration volume means that pressure raises the barrier. Under biaxial strain the crystal is a film on the named plane with a free face, and under uniaxial stress a bar along the named direction with free sides, both by linear elasticity. Slopes are for the printed orientation under each equivalent plane or direction. The series takes at each sign the one that lowers the energy most, as if the defect could turn, and does so for the form and the saddle separately, so it gives the easiest copy of this hop, which needn't be enough for long-range travel. The barrier's slopes hold only while a strain splits the lowest form's orientations by less than kT.", "notes": ["This host's stress is far from linear in a strain of 1%, so its elastic constants, and the volumes and slopes that rest on them, are rough.", "In its lowest form the added As has taken a site of O, and the atom between the sites is the O that it ousted.", "The search for this path had a lower r²SCAN barrier in a larger supercell, so the barrier here, and any rate from it, probably depends on the cell's size.", "In the search its energy depended noticeably on the supercell's size.", "Another saddle on the path lay within 0.15 eV of this one, and could become the highest under strain.", "Another form lay within 0.15 eV of the lowest, and could fall below it under strain.", "This charge needn't be the stable one at a given Fermi level.", "At a biaxial strain of -2% in r²SCAN, the lowest form may have changed its form, as an atom moved 0.35 Å and its energy is 162 meV higher than the stresses account for.", "The series has no value for the lowest form at a biaxial strain of -1%, since the whole supercell distorted, so the strained host may not be stable around it.", "At a biaxial strain of -2% in r²SCAN, the saddle may have changed its form, as an atom moved 0.23 Å and its energy is 166 meV higher than the stresses account for.", "At a biaxial strain of +2% in r²SCAN, the saddle may have changed its form, as an atom moved 0.32 Å.", "At a uniaxial strain of +1% in r²SCAN, the saddle may have changed its form, as its energy is 18 meV higher than the stresses account for."], "host_crystal": {"space_group": "R-3c", "a_b_c_Å": {"r²SCAN": [5.369, 5.369, 13.111], "HSE06": [5.359, 5.359, 13.07], "PBEsol": [5.354, 5.354, 13.05]}, "volume_per_atom_Å3": {"r²SCAN": 10.91, "HSE06": 10.83, "PBEsol": 10.8}, "bulk_modulus_GPa": {"r²SCAN": 200, "HSE06": 200, "PBEsol": 195}, "elastic_constants_in_r²SCAN_GPa": {"C11": 335, "C12": 164, "C13": 95, "C14": 47, "C24": -47, "C33": 427, "C44": 114, "C56": 47, "C66": 86}, "band_gap_eV": {"r²SCAN": 4.39, "HSE06": 5.46, "PBEsol": 3.94}, "gap_under_pressure_meV_per_GPa": {"r²SCAN": -5.9, "HSE06": -9.1, "PBEsol": -7.3}}, "lowest_form": {"charge": -1, "net_spin_μB": 0, "structure_in_r²SCAN": {"point_group_within_0.1_Å": "1", "in_words": "One As has 1 O at 1.79 Å and 2 Al at 2.25 Å, and lies on a site of O, which in the perfect crystal has 6 neighbours at a mean 2.42 Å. One O lies between the sites, with 1 As at 1.79 Å and 2 La at 2.23 Å. The host's other largest moves are O by 0.51 Å, O by 0.48 Å, O by 0.43 Å and La by 0.37 Å.", "nearest_atoms_Å": ["O 0.01 -0.71 -0.54", "As -0.01 0.71 0.54", "O 0.13 -2.49 -1.85", "La 1.61 0.23 -1.78", "La -1.52 -1.64 0.78", "Al 1.64 0.00 1.90", "Al -1.53 1.84 -0.68", "O -1.74 0.38 -1.87", "O 1.84 -1.60 0.89"]}, "Bader_charges_and_volumes_in_r²SCAN": "As -0.76 e and 17.8 Å³; O -1.21 e and 9.4 Å³; the perfect host's Al +2.60 e and 3.0 Å³; the perfect host's La +2.14 e and 16.6 Å³; the perfect host's O -1.58 e and 11.6 Å³", "elastic_dipole_eV": {"r²SCAN": [45.2, 37.8, 45.0, -5.4, 5.6, -4.8], "HSE06": [45.0, 38.2, 45.0, -5.4, 5.6, -5.7], "PBEsol": [41.2, 37.3, 42.1, -4.6, 4.9, -5.3]}, "relaxation_volume_Å3": {"r²SCAN": 34.1, "HSE06": 34.2, "PBEsol": 33.0}, "relaxation_volume_with_the_Fermi_level_at_the_conduction_band_Å3": {"r²SCAN": 35.0, "HSE06": 35.6, "PBEsol": 34.1}}, "saddle": {"charge": -1, "net_spin_μB": 0, "structure_in_r²SCAN": {"point_group_within_0.1_Å": "1", "in_words": "One As lies between the sites, with 2 O at 2.03 to 2.04 Å, 1 Al at 2.13 Å and 2 La at 2.63 Å. One O has 1 Al at 1.78 Å, 1 As at 2.03 Å and 2 La at 2.31 to 2.40 Å, and lies 0.77 Å from a site of O, which in the perfect crystal has 6 neighbours at a mean 2.42 Å. The host's other largest moves are O by 0.57 Å, Al by 0.53 Å, O by 0.46 Å and La by 0.46 Å.", "nearest_atoms_Å": ["O 0.42 0.91 0.20", "As -0.42 -0.91 -0.20", "Al 1.55 1.19 -1.15", "O -1.70 -2.46 0.10", "Al -1.50 -0.27 1.53", "La 1.48 1.12 2.24", "O 1.60 2.92 -0.21", "La -1.20 2.67 0.00", "La 1.84 -2.23 0.07", "La -1.40 -0.31 -2.57"]}, "Bader_charges_and_volumes_in_r²SCAN": "As -0.49 e and 17.1 Å³; O -1.43 e and 10.5 Å³", "elastic_dipole_eV": {"r²SCAN": [46.7, 52.9, 56.7, 1.5, -2.8, 4.9], "HSE06": [46.2, 53.3, 58.6, 1.4, -2.6, 6.0], "PBEsol": [42.2, 50.3, 54.6, 1.2, -2.2, 6.7]}, "relaxation_volume_Å3": {"r²SCAN": 41.6, "HSE06": 42.1, "PBEsol": 40.1}, "relaxation_volume_with_the_Fermi_level_at_the_conduction_band_Å3": {"r²SCAN": 42.5, "HSE06": 43.5, "PBEsol": 41.3}}, "hop": {"largest_moves_between_its_ends": "As by (1.2, 1.6, 0.1) Å, O by (0.5, 1.2, 0.2) Å and O by (0.7, 1.1, -0.2) Å", "barrier_eV": {"r²SCAN": 1.07, "HSE06": 1.06, "PBEsol": 1.14}, "migration_dipole_eV": {"r²SCAN": [5.2, 11.4, 11.7, 1.5, -2.8, 4.9], "HSE06": [4.6, 11.7, 13.6, 1.4, -2.6, 6.0], "PBEsol": [2.9, 11.1, 12.5, 1.2, -2.2, 6.7]}, "migration_volume_Å3": {"r²SCAN": 7.5, "HSE06": 7.9, "PBEsol": 7.2}, "slopes_of_the_barrier": {"meV_per_%_of_biaxial_strain": {"(0 0 1)": {"r²SCAN": -114, "HSE06": -102, "PBEsol": -80}}, "meV_per_%_of_strain_under_uniaxial_stress": {"[1 0 0]": {"r²SCAN": 32, "HSE06": 42, "PBEsol": 71}, "[1 1 0]": {"r²SCAN": -136, "HSE06": -150, "PBEsol": -171}, "[0 1 0]": {"r²SCAN": 27, "HSE06": 40, "PBEsol": 68}}}, "classical_rates_with_an_assumed_prefactor_of_1e13_per_s": {"at_400_°C": {"log10_of_hops_per_s": {"r²SCAN": 5.0, "HSE06": 5.1, "PBEsol": 4.5}, "factor_at_1_GPa_of_pressure": {"r²SCAN": 0.45, "HSE06": 0.43, "PBEsol": 0.46}, "range_of_the_methods_in_decades": 0.6}}}, "agreement_of_the_methods": "Each of the defect's volumes and slopes has 3 methods. Of the 9 that aren't close to zero, they agree on every sign, and their range is a median 9% of the largest size.", "series_in_r²SCAN": {"hydrostatic_pressure": {"volume_change_%": [-1.5, 0.0, 1.5], "pressure_GPa": [3.11, 0.0, -2.89], "lowest_form": {"mean_distance_from_As_to_its_1_nearest_O_Å": [1.787, 1.789, 1.792]}, "saddle": {"mean_distance_from_As_to_its_2_nearest_O_Å": [2.026, 2.035, 2.044]}, "barrier_eV": [1.209, 1.068, 0.928]}, "biaxial_strain_on_(0 0 1)": {"strain_%": [-2.0, -1.0, 0.0, 1.0, 2.0], "stress_GPa": [-9.87, -4.75, 0.0, 4.41, 8.51], "volume_change_per_unit_strain": 1.56, "lowest_form": {"mean_distance_from_As_to_its_1_nearest_O_Å": [1.792, null, 1.789, 1.797, 1.807]}, "saddle": {"mean_distance_from_As_to_its_2_nearest_O_Å": [2.005, 2.02, 2.035, 2.044, 2.054]}, "barrier_eV": [1.481, null, 1.068, 0.954, 0.812]}, "uniaxial_stress_along_[1 0 0]_unless_another_is_named": {"strain_%": [-1.0, 0.0, 1.0], "stress_GPa": [-2.92, 0.0, 3.09], "volume_change_per_unit_strain": 0.35, "lowest_form": {"direction": ["[1 1 0]", null, "[1 0 0]"], "mean_distance_from_As_to_its_1_nearest_O_Å": [1.786, 1.789, 1.786]}, "saddle": {"direction": ["[1 0 0]", null, "[1 1 0]"], "mean_distance_from_As_to_its_2_nearest_O_Å": [2.033, 2.035, 2.041]}, "barrier_eV": [1.185, 1.068, 1.055]}}, "run_times": ["r²SCAN relaxation and search for lower states of the perfect supercell, in the DFT code (160 atoms): 339 s on 8 vCPUs (AMD EPYC).", "r²SCAN relaxation and search for lower states, in the DFT code (161 atoms): 238 s on 8 vCPUs (AMD EPYC 9755).", "r²SCAN relaxations and searches for lower states under strain of the perfect supercell, in the DFT code, 4 runs (160 atoms): 477 to 950 s each on 8 vCPUs (AMD EPYC).", "r²SCAN relaxations and searches for lower states under strain, in the DFT code (161 atoms): 2,146 s on 8 vCPUs (AMD EPYC 9755).", "r²SCAN saddle search and search for lower states, in the DFT code (161 atoms): 1,153 s on 8 vCPUs (AMD EPYC 9755).", "r²SCAN saddle searches and searches for lower states under strain, in the DFT code (161 atoms): 3,662 s on 8 vCPUs (AMD EPYC 9755).", "HSE06 relaxation and search for lower states of the perfect supercell, in the DFT code (160 atoms): 37 s on one H200.", "HSE06 relaxation and search for lower states, in the DFT code (161 atoms): 47 s on one H100.", "HSE06 saddle search and search for lower states, in the DFT code (161 atoms): 40 s on one H100.", "PBEsol relaxation and search for lower states of the perfect supercell, in the DFT code (160 atoms): 165 s on 8 vCPUs (AMD EPYC).", "PBEsol relaxation and search for lower states, in the DFT code (161 atoms): 207 s on 8 vCPUs (AMD EPYC 9755).", "PBEsol saddle search and search for lower states, in the DFT code (161 atoms): 224 s on 8 vCPUs (AMD EPYC 9755)."]}